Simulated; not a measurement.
{"formula": "Ba2PdGa3Al4", "space_group": "P-4m2", "property": "optical response and colour of a metal", "method": {"name": "r²SCAN", "program": "dft", "known_error": "In our tests on 21 metals, its reflectance near 633 nm missed the measured one by 4 percentage points in the median, but by 19 to 28 in copper, TiN and AuAl₂, and in an earlier test by 38 in VN."}, "notes": ["The spectrum is that of independent particles, without local fields or spin–orbit coupling. The free electrons' damping isn't calculated, but taken as 0.1 eV. The transitions between bands are smeared by 0.1 eV, and their lifetimes, which would smooth peaks and dips, are left out.", "A reflectance is a flat surface's at normal incidence, and the colour is that of its mirror reflection in daylight. They and ε are means over polarisations. The film is free-standing and has that mean ε, and the sunlight is AM1.5G. The sphere is far smaller than the wavelength, and a value for a range is a mean over photon energy.", "The lowest plasmon is taken as the first energy at which ε₁ rises through zero with an ε₂ under 2, or under 5 if that zero is sharp. The strongest peak of energy loss can lie far higher. Over 8 eV ε₁ often grazes zero, so the plasmon can be many eV wide, and another zero could have counted. Its energy hasn't been tested against measurement."], "values": {"unscreened_plasma_energy_of_free_electrons_eV": 3.79, "least_unscreened_plasma_energy_over_polarisations_eV": 2.81, "polarisation_of_plasmon_and_onset": "across c", "lowest_plasmon_eV": 12.03, "interband_onset_eV": null, "reflectance_percent": {"450 nm": 57, "550 nm": 58, "633 nm": 57, "650 nm": 57}, "permittivity_at_633_nm": {"ε1": 2.6, "ε2": 28}, "interband_ε2": {"0.5 eV": 44, "0.75 eV": 46, "1 eV": 26, "1.25 eV": 16, "1.5 eV": 21, "2 eV": 27, "3 eV": 17, "5 eV": 6.1}, "colour_CIELAB": {"L*": 81, "a*": -1, "b*": 1, "C*": 1}, "sunlight_absorbed_by_an_opaque_piece_percent": 41, "daylight_through_a_10_nm_film_percent": 18, "width_of_hyperbolic_range_eV": 0.0, "absorption_of_a_small_sphere_in_water_um2_per_um3": {"400 to 700 nm": 13, "700 to 1350 nm": 6.0}, "mean_interband_ε2_from_800_to_2500_nm": 30}, "structure": {"cell": {"a": 4.51, "c": 10.982}, "sites": [["Ba", "2g", 0, 0.5, 0.2472], ["Pd", "1a", 0, 0, 0], ["Ga", "1b", 0.5, 0.5, 0], ["Ga", "2g", 0, 0.5, 0.6348], ["Al", "1c", 0.5, 0.5, 0.5], ["Al", "1d", 0, 0, 0.5], ["Al", "2g", 0, 0.5, 0.8849]], "relaxed_in": "r²SCAN", "starting_structure": "a calculated one from the Alexandria database"}, "ground_state": {"method": "r²SCAN", "program": "dft", "energy_above_hull_meV_per_atom": 67, "magnetic_order": "none"}, "notes_on_the_results": {"notes": ["The free electrons' plasma energy is 3.79 eV (4.2 across c and 2.8 along c). The plasmon is given for light polarised across c, where the crystal conducts best. That polarisation's ε₁ first rises through zero at 1.28 eV, but with an ε₂ of 14 that is too damped to count as a plasmon. The lowest zero that is sharp, or has little loss, is the plasmon at 12.03 eV.", "Up to 8 eV, the mean ε₂ of the transitions between bands has a local peak of 28 at 2.0 eV. For light polarised across c, the ε₂ of the transitions between bands is already over 1 at 0.3 eV, the lowest energy that is looked at, so no onset is given. A clear window, in which it stays under 1 just above the plasmon, is looked for only where the plasmon lies under 5 eV.", "At 633 nm, by axis, ε is 4.0 + 32i across c and −0.32 + 20i along c. Depending on the polarisation, it reflects 59% across c and 54% along c, a contrast of 5 points.", "Between 0.5 and 5 eV, a small sphere of it in water absorbs with its most prominent peak at 1.26 eV, where its cross-section for each volume is 8.5 μm² per μm³ and ε is −1.5 + 14i for the polarisation that absorbs most. By 5 eV that cross-section has risen further, to 88. The sphere's plasmon needs ε₁ near −3.5 and a small ε₂.", "From 0.41 eV to 0.82 eV, ε₁ is negative for one polarisation and positive for another, and that is the widest of several such stretches. But to count as hyperbolic it has to be larger in size than ε₂ in both, and no such range is 0.05 eV wide. Within that stretch it comes nearest at 0.63 eV, where ε is −33 + 54i across c and 17 + 53i along c."]}, "run_times": {"this_property": ["r²SCAN single point with independent-particle optics (10 atoms, 256 k-points, 128-point k-mesh for the optics, 125 bands, k·p interpolation between the k-points): 1.9 min on 4 vCPUs (Intel Xeon)."]}}